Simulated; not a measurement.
{"step": "Ru(tmm)(CO)3* → Ru(tmm)(CO)2* + CO*", "covered_by": "CO*, 15 in the cell, or 8.9 a nm²", "abbreviations": {"tmm": "trimethylenemethane, C4H6"}, "face": "Ru(10-15)", "about": "Part of a network of reactions for the thermal atomic layer deposition of Ru on itself. The slab was cut from the crystal at rev-vdW-DF2's lattice (a = 2.711, c = 4.276 Å), and is 7.2 Å thick, with its lowest 50% of atoms held. It has narrow (0001) terraces, between steps of both close-packed sorts. In rev-vdW-DF2's tests of this slab with Cl, CO and an adatom, a finer k-mesh than the energies' moved an energy of adsorption by up to 0.01 eV (0.6%), a wider cell (where the site was the same) by 0.01 eV (0.6%), and more held layers by 0.13 eV (7.0%), where the percentages are of those energies' mean size.", "method": "Plane-wave PAW DFT in our DFT code. rev-vdW-DF2 made the structures and vibrations, from starts that learned potentials proposed, and r²SCAN+rVV10, optB88-vdW and RPBE are single points on those structures. optB88-vdW is close kin to rev-vdW-DF2, so their agreement shows little. RPBE has no dispersion, so it binds large fragments too weakly, to the slab and to each other. A star marks what is adsorbed. Energies are electronic, with no zero-point energy unless they say so. PET-MAD ran with D3 dispersion. The slab is Ru100, with its lowest 50 atoms held, in a cell of 1.69 nm² by 25 Å, with a dipole correction. Its k-mesh is 2×2 shifted for structures and 2×2 shifted for energies, which are extrapolated from a Gaussian smearing of 0.2 eV. Each energy had a search for lower electronic states. rev-vdW-DF2's also tested for a magnet, and the other methods have spin only where it found one. In a bond or a structure the slab's atoms are marked (s) and the layer's (l), and z is from the slab's highest atom under the layer alone. Atoms count as bonded within 1.22 times the sum of their covalent radii plus 0.1 Å, and hollows of different stacking aren't told apart. Wavenumbers are with the slab held still, so by the reduced mass the stretch of a bond to one of its atoms is too low, by up to about half where that atom is much the lighter. The layer is held still too, so the stretch of a heavy atom's bond to one of its light atoms can be several times too low. The layer's copies are spectators, and whatever the equation names is added to them. Every structure has that same count, which stay whole on the slab but are arranged anew, and its energy is taken against the layer alone, as its own search arranged it, which needn't be the lowest way. What is added can squeeze the spectators into the rest of a small cell, which can cost more than on a wide face at this coverage. Only a metal atom that is added, bare or in a complex, may bond to spectators, and not if one of its ligands is their like. Any other bond to one counts as another species, and so as another step. Whether such a layer would form, or last at a process's temperature, isn't tested here. Each reactant and product is at its lowest found, in a cell of its own with the whole layer. But Ru(tmm)(CO)3* was sought by landing the free molecule, so a lower form may lie behind a barrier. A path may pass through such a form, and the values still count from the given one.", "the_layer_alone_in_rev-vdW-DF2": {"copies_by_their_bonds": {"C to 2 Ru": 7, "C to 1 Ru": 3, "C to 3 Ru": 3, "C to 4 Ru; O to 1 Ru": 1, "C to 3 Ru; O to 1 Ru": 1}}, "search": "The learned potential PET-MAD began 18 scans and 40 guesses with the bonds half made, tried tops in 80 further arrangements of the spectators, and refined the lowest. DFT tried 3 of its lowest paths, and a lower one may exist. Moves between sites, of the spectators too, are taken to be faster than the step.", "known_errors": ["Against 15 barriers of small molecules on Ru, Rh, Ir and NiAl, derived from measurements (three are those of functionals that match molecular beams, one of them RPBE), the mean absolute error was 0.41 eV (46% of the mean size) in rev-vdW-DF2, 0.50 (55%) in r²SCAN+rVV10, 0.35 (39%) in optB88-vdW and 0.16 (18%) in RPBE. On average rev-vdW-DF2 put the 7 from the gas 0.56 eV (77%) too low, the 5 splittings on the surface 0.29 eV (31%) too low and the 3 recombinations 0.28 eV (22%) too high. In rev-vdW-DF2, 29 differences between them of over 0.2 eV (0.87 on average) were 58% off, and 86% had the right sign. So rev-vdW-DF2 missed our pass mark (0.2 eV and 25%, with differences under 50% off and 85% right in sign). RPBE met it. Trends between faces are barely tested. No measured case had a halogen, a precursor or a large ligand, or was on Mo or a silicide.", "In all 26 whole reactions that were checked against tabulated enthalpies (of metal halides, carbonyls and RuO₄), all four methods put the way from the gaseous precursor to the film too far uphill, by a mean 1.6 to 1.9 eV a molecule (47% to 57% of the mean size). Their spread doesn't show this error, and how it's shared among the steps is unknown.", "That check is of clean faces. Among spectators only two values were checked, water's binding among O on Ru and CO's barrier to burning among O on Rh (with 0.44 of a layer, against the measured 0.5), and the mean absolute error was 0.18 eV (20% of the mean size) in rev-vdW-DF2, 0.33 (37%) in r²SCAN+rVV10, 0.18 (21%) in optB88-vdW and 0.27 (30%) in RPBE. These are too few for a pass.", "A lower arrangement may exist. A fragment that is no step's reactant has seldom had such a start.", "Of 161 random states and tops on covered faces, a search twice as long from another seed found one lower by over 0.1 eV for 29 (18%), by 1.12 eV at most, and only a higher one for 25. It found one for 1 of the 2 that had none.", "In 14 random cases with no spin in the narrower cells, VASP's r²SCAN+rVV10 gave the saddles' heights over their two ends within 0.008 eV of this program's on average (1.0% of their mean size), and 0.04 eV at worst."], "outcome": "The top is a saddle that was converged on DFT's forces, with a negative curvature along its mode. DFT relaxations from its two sides gave the structures before and after it. Those could stop at 0.05 eV/Å, so either may be a shelf and no true minimum.", "top_above_the_reactants_eV": {"covered": {"rev-vdW-DF2": 0.13, "r²SCAN+rVV10": 0.12, "optB88-vdW": 0.13, "RPBE": 0.36, "range": "0.24 eV, 130% of their mean size (0.01 eV without RPBE)"}, "clean": {"rev-vdW-DF2": 0.14, "r²SCAN+rVV10": 0.13, "optB88-vdW": 0.16, "RPBE": 0.27}}, "top_above_the_free_molecule_eV": {"covered": {"r²SCAN+rVV10": -3.53, "optB88-vdW": -2.39, "RPBE": 1.78, "signs": "differ, but only by RPBE's"}, "clean": {"rev-vdW-DF2": -4.63, "r²SCAN+rVV10": -5.29, "optB88-vdW": -4.43, "RPBE": -1.97}}, "rise_of_the_top_from_the_clean_face_eV": {"r²SCAN+rVV10": 1.76, "optB88-vdW": 2.04, "RPBE": 3.74, "signs": "agree"}, "entrance": "PET-MAD pressed the molecule through the layer onto the slab and lifted it off in several ways, and DFT relaxed only the highest point of the lowest one or two, with the height of its centre held and springs that keep its bonds from stretching far, which can raise it. A point whose layer then moved by over 0.8 Å is passed over, so the easiest way in may be lower. It lay 3.6 Å from the slab, and at 0.02 eV against the free molecule in rev-vdW-DF2. So no clear barrier over the gas was seen, but the potential may hide one further in. The layer moved by up to 0.3 Å in that relaxation, so a point further in may lie higher.", "rates": {"about": "By transition-state theory, at kT/h over the highest in free energy of the top and the two sides, with no tunnelling, diffusion or count of equivalent paths. Where two fragments meet, a constant is per site, and is to be multiplied by both coverages. The adsorbate's atoms vibrate harmonically on a rigid slab, with imaginary modes and those under 50 cm⁻¹ raised to that, which understates the entropy of what is loosely bound. They leave out the layer's own vibrations and the entropy of its arrangements. The products apart have no energy here, so no rise to them is counted.", "°C": [200, 300, 400], "forward": {"rev-vdW-DF2_zero_point_change_to_the_top_eV": -0.07, "rev-vdW-DF2_prefactor_over_the_top_at_300_°C_per_s": "2.1e+12", "log10_rate_constant_per_s": {"rev-vdW-DF2": [11.6, 11.8, 11.9], "r²SCAN+rVV10": [11.8, 11.9, 12.0], "optB88-vdW": [11.7, 11.8, 11.9], "RPBE": [9.2, 9.8, 10.2], "range": [2.6, 2.1, 1.8], "range_without_RPBE": [0.2, 0.1, 0.1]}}, "from_the_gas": {"about": "Of an ideal gas that is trapped at every collision, and then either leaves or takes this step, on 15 sites a nm². It assumes a free way to where the path begins, which may be a ready hole in the layer, so the real chance may be orders of magnitude lower.", "collisions_per_site_and_s_at_10_Pa": [5200.0, 4700.0, 4400.0], "log10_chance_per_collision_if_the_way_in_is_free": {"rev-vdW-DF2": [0.0, 0.0, 0.0], "r²SCAN+rVV10": [0.0, 0.0, 0.0], "optB88-vdW": [0.0, 0.0, 0.0], "RPBE": [-26.7, -23.3, -21.0], "range": [26.7, 23.3, 21.0], "range_without_RPBE": [0.0, 0.0, 0.0]}}}, "in_rev-vdW-DF2": {"apart": {"Ru(tmm)(CO)3*": "Ru to 5 Ru; C to 1 Ru (×4); C to 2 Ru; O to 1 Ru"}, "along_the_path": {"before": {"eV_against_the_top_on_the_structures_mesh": -0.06, "parting_Ru1–O17_Å": 2.3, "bonded": "Ru to 5 Ru; C to 1 Ru (×3); C to 2 Ru; O to 1 Ru; C to 4 Ru"}, "top": {"eV_against_the_top_on_the_structures_mesh": 0.0, "parting_Ru1–O17_Å": 2.53, "bonded": "Ru to 5 Ru; C to 1 Ru (×3); C to 2 Ru; O to 1 Ru (×2); C to 3 Ru"}, "after": {"eV_against_the_top_on_the_structures_mesh": -0.05, "parting_Ru1–O17_Å": 3.1, "bonded": "Ru to 5 Ru; C to 1 Ru (×3); C to 2 Ru (×2); O to 1 Ru (×2)"}}, "at_the_top": {"bonds_to_the_slab_Å": {"Ru1–Ru(s)": [2.62, 2.63, 2.7, 2.77, 2.83], "C6–Ru(s)": [2.17], "C9–Ru(s)": [2.16], "C12–Ru(s)": [2.08, 2.36], "O13–Ru(s)": [2.21], "C14–Ru(s)": [2.08], "O15–Ru(s)": [2.39], "C16–Ru(s)": [1.99, 2.21, 2.47]}, "own_bonds_Å": {"Ru1–C2": 2.16, "Ru1–C5": 2.5, "C2–C5": 1.44, "C5–C6": 1.45, "C5–C9": 1.45, "Ru1–C12": 1.93, "C12–O13": 1.25, "Ru1–C14": 1.99, "C14–O15": 1.21, "C16–O17": 1.21}, "bader_charge_e": -1.19, "bader_charges_e": {"Ru1": 0.55, "C2": -0.15, "C5": -0.06, "C6": -0.16, "C9": -0.15, "C12": 0.47, "O13": -1.08, "C14": 0.64, "O15": -1.07, "C16": 0.56, "O17": -1.1}, "work_function_eV": {"the_layer_alone": 6.63, "with_it": 6.04}, "wavenumbers_cm-1": "39i 109 139 143 157 165 172 183 188 208 213 276 286 295 322 349 361 392 406 419 426 431 443 449 460 548 615 683 725 749 868 912 946 995 1003 1028 1065 1311 1325 1405 1420 1429 1441 1558 1605 3012 3032 3037 3098 3119 3135", "to_the_nearest_spectators_Å": ["H11–O(l) 2.28", "H8–O(l) 2.44", "H10–C(l) 2.45"], "structure_Å": "Ru1 0.00 0.00 0.65; C2 0.48 0.39 2.72; H3 -0.32 0.99 3.17; H4 0.67 -0.57 3.21; C5 1.63 1.10 2.20; C6 2.86 0.39 1.93; H7 2.90 -0.59 2.42; H8 3.78 0.97 2.03; C9 1.58 2.53 1.97; H10 0.78 3.04 2.50; H11 2.55 3.03 2.08; C12 -0.99 1.64 0.40; O13 -2.03 2.06 0.94; C14 -1.41 -1.33 1.10; O15 -1.88 -2.18 1.82; C16 1.98 -2.22 0.29; O17 1.24 -2.13 1.24; Ru(s) -0.66 1.42 -1.64; Ru(s) 0.67 -0.97 -1.70; Ru(s) -1.96 -0.87 -0.85; Ru(s) 1.16 2.45 -0.15; Ru(s) 2.56 0.13 -0.20; Ru(s) -3.21 1.62 -0.88; Ru(s) -3.24 -3.06 0.07; Ru(s) 1.92 -3.31 -1.62; Ru(s) 3.91 -2.24 -0.20; O(l) 4.52 3.00 0.93; O(l) 5.88 0.51 0.87; C(l) -0.82 4.59 1.46"}}, "notes": ["On the clean face, the saddle's mode hardly changes the reacting Ru–O distance, so it's mainly another motion, such as a turn, a slide or an approach to the slab.", "In RPBE the reactant lies above the free molecule at this structure, so barriers and rates from that state mean little there."], "doubts": ["Some of these results are doubtful; see the notes after them."], "notes_on_the_results": {"doubts": ["In rev-vdW-DF2 1 of 5 starts of Ru(tmm)(CO)3* didn't stay as they were. The lowest of those became Ru(tmm)(CO)2* + CO*, 0.77 eV above the given state, which may be short-lived.", "On PET-MAD 10 of 64 starts of Ru(tmm)(CO)3* on the clean face broke up, so it may split as it lands. Its state is only the lowest that stayed whole."]}, "run_times": ["a search for a fragment's layers with the learned potential PET-MAD (170 atoms): 7,143 s on 16 vCPUs (AMD EPYC).", "anneals by molecular dynamics, and relaxations with a learned potential, and not DFT (130 atoms): 87 s on one shared H100.", "relaxations with a learned potential, and not DFT (130 atoms): 2 s on one shared H100.", "rev-vdW-DF2 relaxation of a slab in our DFT code, 4 runs (130 atoms): 490 to 1,223 s each on 16 vCPUs (Intel Xeon).", "rev-vdW-DF2 single point on a slab in our DFT code, with a search for lower electronic states, 3 runs (130 to 147 atoms): 95 to 964 s each on 16 vCPUs (AMD EPYC, Intel Xeon).", "a search for a fragment's poses with the learned potential PET-MAD (117 atoms): 899 s on 16 vCPUs (AMD EPYC).", "a search for a step's saddles with the learned potential PET-MAD, 2 runs (117 to 147 atoms): 1,030 to 2,362 s each on 16 vCPUs (AMD EPYC, Intel Xeon).", "a search for a fragment's poses among spectators with the learned potential PET-MAD (147 atoms): 1,918 s on 16 vCPUs (AMD EPYC).", "rev-vdW-DF2 search for a saddle and its ends in our DFT code, with the learned potential PET-MAD choosing the steps (147 atoms): 4,022 s on 16 vCPUs (Intel Xeon).", "r²SCAN+rVV10 single point on a slab in our DFT code, with a search for lower electronic states, 2 runs (130 to 147 atoms): 406 to 496 s each on 16 vCPUs (Intel Xeon).", "optB88-vdW single point on a slab in our DFT code, with a search for lower electronic states, 2 runs (130 to 147 atoms): 94 to 118 s each on 16 vCPUs (AMD EPYC).", "RPBE single point on a slab in our DFT code, with a search for lower electronic states, 2 runs (130 to 147 atoms): 64 to 80 s each on 16 vCPUs (AMD EPYC).", "rev-vdW-DF2 force constants of an adsorbate by finite differences in our DFT code, 3 runs (147 atoms): 3,310 to 4,309 s each on 16 vCPUs (AMD EPYC, Intel Xeon)."]}